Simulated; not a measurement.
{"formula": "V5Ru4Rh", "space_group": "P4/mmm", "property": "relaxed structure and formation energy", "method": {"name": "r²SCAN", "program": "dft", "known_error": "On magnetic metals in our tests, it missed measured formation enthalpies by 0.08 eV per atom and volumes by 2% on average. Its competing phases and elements may have used any of our builds. Put on one zero, their energies agreed within 0.13 meV per atom in nine of ten, but about one magnetic run in fifty ended in another state."}, "notes": ["A learned potential took the relaxation's first steps, and DFT finished it. No distortion of lower symmetry was looked for, except any that an order of spins or orbitals brings, so the crystal may be unstable against one.", "The hull is built from a list of measured and predicted phases of these elements, in the same method. Most of those were relaxed by a learned potential and then loosely by DFT, which in a few left the potential's cell as it was.", "In our tests the cohesive energies of 22 transition metals missed by 0.4 eV per atom on average, and a compound carries its elements' errors in proportion.", "The states at the Fermi level are averaged over about 0.1 eV.", "A label such as V1 counts that element's sites, in the structure's order.", "The formation energy is relative to bcc V, hcp Ru and fcc Rh.", "Our list of phases has no other structure of this formula, so none was compared.", "r²SCAN can give a metal moments that are too large, or that the real one lacks, and can choose the wrong order."], "structure": {"cell": {"a": 3.006, "c": 14.991}, "sites": [["V", "1a", 0, 0, 0], ["V", "2g", 0, 0, 0.1986], ["V", "2g", 0, 0, 0.3971], ["Ru", "2h", 0.5, 0.5, 0.1001], ["Ru", "2h", 0.5, 0.5, 0.2987], ["Rh", "1d", 0.5, 0.5, 0.5]], "relaxed_in": "r²SCAN", "before_relaxation": {"source": "a calculated one from the Alexandria database", "space_group": "P4/mmm", "cell": {"a": 2.917, "c": 16.197}, "sites": [["V", "1a", 0, 0, 0], ["V", "2g", 0, 0, 0.1957], ["V", "2g", 0, 0, 0.3928], ["Ru", "2h", 0.5, 0.5, 0.0964], ["Ru", "2h", 0.5, 0.5, 0.2871], ["Rh", "1d", 0.5, 0.5, 0.5]]}}, "values": {"formation_energy_eV_per_atom": -0.306, "energy_above_hull_meV_per_atom": 45, "cohesive_energy_eV_per_atom": 5.7, "band_gap_eV": 0.0, "states_at_fermi_level_per_eV_per_atom": 0.96, "unenhanced_sommerfeld_coefficient_mJ_per_K2_per_mol_of_atoms": 2.27, "density_g_per_cm3": 9.34, "volume_Å3_per_atom": 13.54, "magnetic_order": "ferromagnetic", "kind_of_order_is_decided_in_this_method": true, "net_moment_μB_per_formula_unit": 5.16, "dimensions_of_bonding": 3, "is_polar": false, "nearest_neighbours_Å": {"V–Ru": 2.59, "V–Rh": 2.63}, "neighbours": {"V1": "8 Ru at 2.60 Å and 6 V (2 at 2.98 and 4 at 3.01 Å)", "V2": "8 Ru (4 at 2.59 and 4 at 2.60 Å) and 6 V (2 at 2.98 and 4 at 3.01 Å)", "V3": "4 Ru at 2.59 Å, 4 Rh at 2.63 Å and 6 V (1 at 2.98, 4 at 3.01 and 1 at 3.08 Å)", "Ru1": "8 V (4 at 2.59 and 4 at 2.60 Å) and 6 Ru (1 at 2.98, 1 at 3.00 and 4 at 3.01 Å)", "Ru2": "8 V (4 at 2.59 and 4 at 2.60 Å), 5 Ru (1 at 2.98 and 4 at 3.01 Å) and 1 Rh at 3.02 Å", "Rh": "8 V at 2.63 Å, 4 Rh at 3.01 Å and 2 Ru at 3.02 Å"}, "lowest_mixture_of_other_formulas": [{"formula": "V5Ru3", "space_group": "Cmmm", "share_of_atoms": 0.567, "formation_energy_eV_per_atom": -0.367, "structure_is_from": "Alexandria"}, {"formula": "V3Ru5", "space_group": "Pbam", "share_of_atoms": 0.3, "formation_energy_eV_per_atom": -0.29, "structure_is_by_analogy": true}, {"formula": "VRh3", "space_group": "P6_3/mmc", "share_of_atoms": 0.133, "formation_energy_eV_per_atom": -0.424, "structure_is_from": "the Materials Project"}], "energy_above_that_mixture_meV_per_atom": 45}, "notes_on_the_results": {"notes": ["The VRh₃ in the mixture lies 9 meV per atom below a measured form, which is in space group Pm-3m (COD 1523066)."]}, "run_times": {"relaxation_and_ground_state": ["The learned potential PET-OMat, first guess at the structure, which DFT may not use (10 atoms): 11 s on 4 vCPUs (AMD EPYC).", "r²SCAN single point, 16 runs (10 atoms): from 8 s (324 k-points, light settings) to 43 s (392 k-points, spin-polarised, light settings) on 4 vCPUs (AMD EPYC), summing to 5.0 min.", "r²SCAN single point, 12 runs (spin-polarised): from 8 s (20 atoms, 162 k-points, light settings) to 91 s (20 atoms, 336 k-points) on 16 vCPUs, summing to 7.0 min.", "r²SCAN relaxation, 5 runs (spin-polarised): from 17 s (10 atoms, 288 k-points, 4 steps) to 47 s (20 atoms, 336 k-points, 4 steps) on 16 vCPUs (AMD EPYC), summing to 2.7 min.", "r²SCAN single point, 13 runs (spin-polarised, light settings): from 16 s to 14 min (both of those: 20 atoms, 200 k-points) on 16 vCPUs (AMD EPYC), summing to 30 min.", "r²SCAN single point (10 atoms, 400 k-points, spin-polarised, light settings): 38 s on 4 vCPUs (AMD EPYC).", "r²SCAN single point, with its SCF unconverged (10 atoms, 392 k-points, spin-polarised, light settings): 4.2 min on 4 vCPUs (AMD EPYC).", "r²SCAN single point with band energies (10 atoms, 676 k-points, bands at 169 k-points, spin-polarised): 18 s on 16 vCPUs (AMD EPYC).", "Together these used 11 vCPU-hours."]}}